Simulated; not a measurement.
{"formula": "Na6MoBr12", "space_group": "R-3", "property": "effective masses", "method": {"name": "r²SCAN+rVV10 without spin–orbit coupling or phonons, as the bare bands' conductivity masses, averaged over each edge's carriers at 300 K", "program": "The DFT code and BoltzTraP2 26.3.1"}, "notes": ["A carrier's mass is the harmonic mean over directions.", "The distance to the next band is the least at one k-point, among the states within 0.1 eV of the edge.", "Coordinates of k are in the reciprocal axes of the conventional cell."], "caution": "Some of these results are doubtful; see the notes after them.", "structure": {"cell": {"a": 12.857, "c": 11.906}, "sites": [["Na", "18f", 0.0043, 0.2248, 0.3884], ["Mo", "3a", 0, 0, 0], ["Br", "18f", 0.0083, 0.2195, 0.629], ["Br", "18f", 0.0101, 0.1616, 0.1199]], "relaxed_in": "r²SCAN+rVV10", "starting_structure": "a calculated one from the Alexandria database"}, "values": {"electron_mass_mₑ": 11, "electron_masses_by_direction_mₑ": {"in the ab plane": 11, "along c": 10}, "electron_density_of_states_mass_mₑ": 12, "effective_density_of_conduction_states_at_300_K_per_cm3": 1e+21, "conduction_bottom_at": "zone-boundary point k = (0.5, 0, 0.5)", "distance_to_the_next_conduction_band_eV": 0.0, "hole_mass_mₑ": 3.4, "hole_masses_by_direction_mₑ": {"in the ab plane": 4.8, "along c": 2.1}, "hole_density_of_states_mass_mₑ": 3.1, "effective_density_of_valence_states_at_300_K_per_cm3": 1.4e+20, "valence_top_at": "Γ", "distance_to_the_next_valence_band_eV": 0.01}, "ground_state": {"method": "r²SCAN+rVV10", "program": "dft", "energy_above_hull_meV_per_atom": 88, "magnetic_order": "none"}, "notes_on_the_results": {"notes": ["The remaining notes are on the crystal's structure and ground state.", "At its size, the gap in r²SCAN+rVV10 is typically 20 to 40% too narrow, by our tests, and can be under half the real one."], "on_the_method": {"known_error": "We have no test on bands as narrow as its electrons' and holes', whose masses depend strongly on the functional, and whose real carriers often hop as small polarons."}}, "run_times": {"this_property": ["r²SCAN+rVV10 single point with band energies, 5 runs (19 atoms, 54 k-points): from 11 s (bands at 19 k-points) to 63 s (bands at 320 k-points) on 16 vCPUs (Intel Xeon), summing to 2.7 min.", "BoltzTraP2, band interpolation and Boltzmann transport (19 atoms, 14 bands, 280 irreducible k-points): 6 s on 4 vCPUs (AMD EPYC).", "Together these used 44 vCPU-minutes."]}}